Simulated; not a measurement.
{"formula": "Mg2ZnS3", "space_group": "Cc", "property": "point defect", "of": {"defect": "Fe on Mg's site", "site": ["Mg", "4a", 0, 0.0836, 0]}, "method": {"name": "r²SCAN supercell at one k-point, searched from several starting structures in PBEsol, corrected for its size, and set against HSE06's band edges", "program": "VASP 6.6.1, with our DFT code for the band edges and the permittivity, and pydefect 0.10.1 for the correction", "known_error": "Twenty-nine levels of Ti to Cu, nearly all in tetrahedral semiconductors, were 0.2 eV from measured ones on average, but both in gaps of over 3.5 eV were 0.8 too high; formation energies were 0.5 eV off for Schottky and Frenkel pairs, nearly all in halides, and a like calculation of neutral oxygen vacancies was 0.8 eV off."}, "notes": ["Where Fe has a partly filled d or f shell, its levels are less sure, since r²SCAN misplaces such a shell.", "An electron that might trap itself beside it wasn't sought. Only the nearest neighbours are listed, so longer bonds may be left out. HSE06 often makes so wide a gap too narrow, by a few tenths of an eV or, in the widest, by over 2 eV, so levels may lie further from one edge or both than is given, and one just inside the true gap may be missed. The edges' error also passes into the formation energies of charged states, and of those with a shallow or localised carrier.", "The remaining notes are on the crystal's structure and ground state.", "The gap in r²SCAN is typically 20 to 30% too narrow, by our tests."], "caution": "Some of these results are doubtful; see the notes after them.", "structure": {"cell": {"a": 6.821, "b": 11.833, "c": 6.811, "beta": 109.32}, "sites": [["Mg", "4a", 0, 0.0836, 0], ["Mg", "4a", 0.001, 0.2529, 0.5003], ["Zn", "4a", 0.0017, 0.4187, 0.0016], ["S", "4a", 0.3662, 0.4156, 0.1202], ["S", "4a", 0.3795, 0.2439, 0.6211], ["S", "4a", 0.3816, 0.0777, 0.1346]], "relaxed_in": "r²SCAN", "starting_structure": "a calculated one from the Alexandria database"}, "values": {"host_band_gap_eV": 4.1, "stable_charges": [1, 0, -1], "transition_levels": [{"charges": "+1/0", "above_valence_band_eV": 1.58, "below_conduction_band_eV": 2.52}, {"charges": "0/-1", "above_valence_band_eV": 3.63, "below_conduction_band_eV": 0.46}], "formation_energy_with_fermi_level_at_valence_band_top_eV": {"+1": -1.31, "0": 0.26, "-1": 3.9}, "formation_energy_with_fermi_level_in_mid_gap_eV": 0.26, "growth_for_these_energies": {"favours_the_defect": "most", "chemical_potentials_from_elements_at_0_K_eV": {"Fe": 0.0, "Mg": -2.25}, "in_equilibrium_with": ["the phases into which the crystal would decompose, in its place", "solid MgS from the Materials Project", "solid FeS from the Materials Project"]}, "unpaired_electrons": {"+1": 5, "0": 4, "-1": 3}, "capture_of_a_carrier": {"charge_before": 1, "captures": "electron", "zero_phonon_line_eV": 2.52, "relaxation_energy_eV": 0.38, "mean_phonon_energy_meV": 38, "huang_rhys_factor": 10.0, "classical_barrier_to_nonradiative_capture_eV": 3.03, "emission_peak_if_radiative_eV": 2.14, "emission_width_at_300_K_eV": 0.36}}, "ground_state": {"method": "r²SCAN", "program": "our DFT code", "energy_above_hull_meV_per_atom": 31, "magnetic_order": "none"}, "notes_on_the_results": {"notes": ["Charges from +2 to −2 were calculated, in a supercell of 48 atoms whose images lie 10.4 Å apart. There, at one mean-value k-point, away from Γ, VASP relaxed 26 defect structures with PBEsol, and then, with r²SCAN, the best at each charge that the defect held. A relaxation stops, often at its first step in the second functional, once it is predicted to gain under 4 meV more in the first or 8 meV in the second, and that gain is counted. One that runs out of steps may have up to 50 meV left. The size correction (after Kumagai and Oba) uses a static permittivity of 7.0. Of two sites it is on the one that is lowest at a charge of 0, by 0.03 eV in PBEsol. Its other charges were started only there, and on another site its levels may differ.", "Aligned by the mean electrostatic potential, HSE06's valence-band top lies 0.46 eV below r²SCAN's, and its conduction-band bottom 0.05 eV above r²SCAN's, whose gap is 3.59 eV with the supercell's settings. Unless it is said below, a deep level stays put while those edges move, so its depth changes by that edge's shift.", "At a charge of 0, with four unpaired electrons and 94% of the atoms' spin on one Fe, it has 4 S at 2.37 Å, where Mg had 4 S at 2.45 Å. At a charge of −1, with three unpaired electrons and 98% of the atoms' spin on one Fe, it has 4 S at 2.37 Å, where Mg had 4 S at 2.45 Å. At a charge of +1, with five unpaired electrons and 85% of the atoms' spin on one Fe, it has 4 S at 2.31 Å, where Mg had 4 S at 2.45 Å.", "These energies put the crystal 31 meV per atom above its competing phases of other formulas, so it is taken as level with them, which narrows the chemical potentials' range or fixes them.", "At a charge of +1 the defect can capture an electron from the conduction-band bottom, which frees 2.52 eV. The atoms then move, by 1.4 amu^½ Å in mass-weighted distance, and give 0.38 eV to phonons, so the emission peaks at 2.14 eV. Of that relaxation, 0.17 eV is the correction for the cell's size, mostly for the ions' polarisation beyond it. The motion and its forces are only those within the cell. By the forces that set off that motion, the phonons' mean energy is 38 meV, and so the Huang–Rhys factor is 10.0. That makes the band 0.28 eV wide at half its height in the cold, and 0.36 eV at 300 K. The two states' parabolas cross 3.0 eV up, which is the classical barrier to capture without light. Any error in HSE06's gap passes into these energies. Stiff modes rule the phonons' mean energy, so the Huang–Rhys factor is a lower bound. This isn't the light of a transition within Fe's own d or f shells, which wasn't calculated. In our tests in GaN, this method's emission peaks were 0.15 to 0.9 eV too low.", "With the Fermi level less than 1.31 eV above the valence-band top, or less than 0.20 eV below the conduction-band bottom, its energy is below zero, so it would form until it had pushed the Fermi level back."]}, "run_times": {"this_property": ["Our DFT code, r²SCAN single point (12 atoms, 36 k-points): 10 s on 4 vCPUs (Intel Xeon Platinum 8488C).", "Our DFT code, HSE06 single point with band energies (12 atoms, 3×3×3 k-mesh, bands at 2 k-points): 57 s on 16 vCPUs (AMD EPYC).", "Our DFT code, r²SCAN single point with band energies (12 atoms, 80 k-points, bands at 4 k-points): 16 s on 4 vCPUs (Intel Xeon 6975P-C).", "Our DFT code, r²SCAN DFPT Γ-point phonons, permittivity and Born charges with their ground state (12 atoms, 36 k-points, further k-points of its own for the field's response): 44 s on 16 vCPUs (AMD EPYC).", "pydefect, finite-size charge corrections, 25 runs: 2 to 6 s each on 4 vCPUs (AMD EPYC), summing to 88 s.", "Its runs, timed or not, include those on the perfect crystal, and any on an element, but not those behind its hull of competing phases."]}}